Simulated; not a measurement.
{"formula": "ZrTe5", "space_group": "Cm", "property": "dielectric response", "method": {"name": "r²SCAN perturbation theory for the field, and r²SCAN+rVV10 finite displacements for the vibrations, at 0 K", "program": "dft", "known_error": "In our tests against measurements, in r²SCAN, electronic permittivities over 5, in transition metals' compounds, were typically 16% too high (12 crystals), and static ones over 40 were from 6 to 130% too high, the largest worst (8, mostly measured at room temperature)."}, "notes": ["In our tests on crystals that have gaps under 1.5 eV and no Pb or Bi, the electronic permittivity was up to 40% off.", "The indices and the reflectance, at normal incidence, hold well below the gap and above the vibrations, and the polarisability is by Clausius and Mossotti's relation. A single permittivity is a mean over directions, and the single index and the reflectance follow from the mean electronic permittivity. The principal indices are listed lowest first, and the birefringence is their spread.", "Tensors have x along a and y in the plane of a and b, and a Born tensor is that of the atom at its site's listed position, with a row for each direction of the field. An element's sites are numbered in the structure's order.", "The listed frequencies are harmonic, at Γ and transverse, with each degenerate set given once. Stability away from Γ wasn't calculated.", "The static permittivity is for a cell that keeps its shape, so it leaves out any part from a piezoelectric strain.", "The remaining notes are on the crystal's structure and ground state.", "With spin–orbit coupling a gap in r²SCAN+rVV10 is usually too narrow, so it needn't be nearer the real one than the gap without."], "caution": "Some of these results are doubtful; see the notes after them.", "structure": {"cell": {"a": 13.897, "b": 3.998, "c": 8.904, "beta": 127.44}, "sites": [["Zr", "2a", 0, 0, 0], ["Te", "2a", 0.0572, 0, 0.7295], ["Te", "2a", 0.3664, 0, 0.681], ["Te", "2a", 0.5167, 0, 0.2618], ["Te", "2a", 0.6951, 0, 0.191], ["Te", "2a", 0.7523, 0, 0.9094]], "relaxed_in": "r²SCAN+rVV10", "starting_structure": "a calculated one from the Alexandria database"}, "values": {"static_permittivity": 79.0, "electronic_permittivity": 21.6, "ionic_permittivity": 57.5, "refractive_index": 4.64, "principal_refractive_indices": [2.783, 5.279, 5.394], "birefringence": 2.611, "reflectance_below_the_gap": 0.417, "electronic_polarisability_Å3_per_formula_unit": 40.9, "static_permittivity_tensor": [[50.9, 0, 1.88], [0, 177, 0], [1.88, 0, 8.99]], "electronic_permittivity_tensor": [[29.1, 0, 0.49], [0, 27.9, 0], [0.49, 0, 7.76]], "born_charges_e": [{"site": "Zr", "mean": 1.94, "tensor": [[1.94, 0, -2.14], [0, 3.4, 0], [-0.04, 0, 0.48]]}, {"site": "Te1", "mean": 4.4, "tensor": [[4.08, 0, 1.46], [0, 8.87, 0], [0.84, 0, 0.25]]}, {"site": "Te2", "mean": -3.01, "tensor": [[-2.56, 0, 0.86], [0, -6.09, 0], [-0.34, 0, -0.39]]}, {"site": "Te3", "mean": -2.46, "tensor": [[-4.67, 0, 0.39], [0, -2.1, 0], [0.57, 0, -0.62]]}, {"site": "Te4", "mean": 0.99, "tensor": [[4.51, 0, -2.92], [0, -1.81, 0], [-1.33, 0, 0.27]]}, {"site": "Te5", "mean": -1.86, "tensor": [[-3.31, 0, 2.36], [0, -2.27, 0], [0.31, 0, 0.01]]}], "infrared_active_frequencies_cm-1": [30, 39, 80, 88, 92, 93, 103, 113, 118, 119, 138, 160, 178, 214, 220], "permittivity_that_each_adds": [45.6, 2.64, 1.88, 1.43, 0.6, 1.19, 0.59, 0.87, 0.83, 0.03, 0.04, 0.87, 0.7, 0.01, 0.17], "other_optical_frequencies_cm-1": [], "highest_polar_longitudinal_frequency_cm-1": 223}, "measured": ["Measured on ZrTe5 (Cmcm): highest zone-centre phonon 235 cm⁻¹ (film, Raman)."], "ground_state": {"method": "r²SCAN+rVV10", "program": "dft", "energy_above_hull_meV_per_atom": 41, "magnetic_order": "none"}, "notes_on_the_results": {"notes": ["Light that passes straight through the layers has indices of 5.279 and 5.390, which differ by 0.111. The least direct gap is only 0.71 eV in r²SCAN+rVV10, whose gaps are usually too narrow, so the electronic permittivity and the figures that grow with it may be too large. In our tests r²SCAN's ε∞ was 7% above measurement in GaAs, but 29% in Cu₂O, whose band edge has d states.", "For a field straight across the layers the static permittivity is 9.00. Of the 57.5 that the ions add to the mean permittivity, 45.6 comes from the vibration at 30 cm⁻¹ (kinetic energy 94% Te). The polar vibrations' mean frequency, weighted by what each adds and taken over inverse squares, is 32 cm⁻¹.", "The lowest optical vibration's kinetic energy is 94% Te, and the highest one's 73% Zr and 27% Te.", "Spin–orbit coupling more than halves the gap in r²SCAN+rVV10, so these values, which leave it out, may be far off.", "The remaining notes are on the crystal's structure and ground state.", "The crystal lies 41 meV per atom above another structure of this formula, one from the Materials Project in space group Cmcm.", "In r²SCAN+rVV10, a gap as narrow as this crystal's is often half the real one, or less."]}, "run_times": {"this_property": ["r²SCAN+rVV10 finite-difference Γ-point phonons with their ground state, 2 runs (6 atoms): 1.7 min (225 k-points) and 6.0 min (800 k-points) on 16 vCPUs (AMD EPYC).", "r²SCAN DFPT permittivity and Born charges with their ground state (6 atoms, 225 k-points, 450-point k-mesh for the density and further k-points of its own for the field's response): 77 s on 16 vCPUs (AMD EPYC).", "Together these used 2.4 vCPU-hours."]}}